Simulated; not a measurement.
{"formula": "Tl2CoI4", "space_group": "P2_1/m", "property": "relaxed structure and formation energy", "method": {"name": "r²SCAN+U+rVV10 (U = 2.3 eV on Co)", "program": "our DFT code", "known_error": "On oxides and halides with a U in our tests, it missed measured formation enthalpies by 0.03 eV per atom and volumes by 2% on average. Its competing phases and elements may have used any of our builds. Put on one zero, their energies agreed within 0.13 meV per atom in nine of ten, but about one magnetic run in fifty ended in another state."}, "notes": ["A learned potential took the relaxation's first steps, and DFT finished it. No distortion of lower symmetry was looked for, except any that an order of spins or orbitals brings, so the crystal may be unstable against one.", "The values with spin–orbit coupling rest on a further run, with no atom moved and the spins started along c. All the others leave it out. In our tests on six compounds, our DFT code and VASP differed by 0.01 eV per atom on average in the coupling's effect on the formation energy.", "The hull is built from a list of measured and predicted phases of these elements, in the same method. Most of those were relaxed by a learned potential and then loosely by DFT, which in a few left the potential's cell as it was.", "The energies of the metals with a U, and of O₂, F₂ and Cl₂, each have a shift that is fitted to measured formation enthalpies.", "A label such as Tl1 counts that element's sites, in the structure's order.", "The formation energy is relative to hcp Tl, Co's fitted energy and solid I₂.", "The relaxed crystal is itself among the listed phases, one from the Materials Project.", "Its gap is called direct or indirect in the zone of the magnetic cell, which is twice as large as the crystal's primitive cell and folds its bands.", "In our tests on five chlorides and bromides, the gap in r²SCAN with a U was up to 1.5 eV too narrow.", "With spin–orbit coupling a gap in r²SCAN+U+rVV10 is usually too narrow, so it needn't be nearer the real one than the gap without.", "r²SCAN+U+rVV10 can choose the wrong magnetic order, or give one to a crystal that really has none."], "caution": "Some of these results are doubtful; see the notes after them.", "structure": {"cell": {"a": 7.629, "b": 7.875, "c": 9.473, "beta": 108.18}, "sites": [["Tl", "2e", 0.2248, 0.25, 0.0511], ["Tl", "2e", 0.2576, 0.25, 0.5709], ["Co", "2e", 0.7865, 0.25, 0.2036], ["I", "2e", 0.5816, 0.25, 0.3775], ["I", "2e", 0.603, 0.25, 0.9209], ["I", "4f", 0.0137, 0.5054, 0.2672]], "relaxed_in": "r²SCAN+U+rVV10 (U = 2.3 eV on Co)", "before_relaxation": {"source": "a calculated one from the Materials Project", "space_group": "P2_1/m", "cell": {"a": 7.758, "b": 8.013, "c": 9.58, "beta": 108.4}, "sites": [["Tl", "2e", 0.2236, 0.25, 0.0525], ["Tl", "2e", 0.2585, 0.25, 0.5694], ["Co", "2e", 0.7831, 0.25, 0.2047], ["I", "2e", 0.5822, 0.25, 0.3741], ["I", "2e", 0.602, 0.25, 0.9276], ["I", "4f", 0.002, 0.5019, 0.267]]}}, "values": {"formation_energy_eV_per_atom": -0.533, "energy_above_hull_meV_per_atom": 0, "band_gap_eV": 2.22, "gap_is_direct": false, "least_direct_gap_eV": 2.25, "density_g_per_cm3": 5.99, "volume_Å3_per_atom": 38.62, "magnetic_order": "antiferromagnetic", "kind_of_order_is_decided_in_this_method": true, "net_moment_μB_per_formula_unit": 0.0, "formation_energy_with_spin_orbit_eV_per_atom": -0.475, "band_gap_with_spin_orbit_eV": 2.12, "dimensions_of_bonding": 3, "is_polar": false, "nearest_neighbours_Å": {"Co–I": 2.6, "Tl–I": 3.42}, "neighbours": {"Tl1": "6 I at 3.42 to 3.59 Å [distorted TlI₆ trigonal prism; 2 more I at 4.13 Å]", "Tl2": "8 I (3 at 3.51, 3 at 3.53 and 2 at 4.11 Å) [1 more I at 4.91 Å]", "Co": "4 I (3 at 2.60 and 1 at 2.61 Å) [CoI₄ tetrahedron, angles 101 to 115°]", "I1": "1 Co at 2.60 Å and 4 Tl (1 at 3.42, 1 at 3.51 and 2 at 4.11 Å)", "I2": "1 Co at 2.61 Å and 2 Tl at 3.47 and 3.53 Å", "I3": "1 Co at 2.60 Å and 4 Tl at 3.51 to 3.59 Å"}, "lowest_mixture_of_other_formulas": [{"formula": "Tl3CoI5", "space_group": "I4/mcm", "share_of_atoms": 0.857, "formation_energy_eV_per_atom": -0.575, "structure_is_by_analogy": true}, {"formula": "CoI2", "space_group": "P-3m1", "share_of_atoms": 0.143, "formation_energy_eV_per_atom": -0.276, "structure_is_from": "the Materials Project"}], "energy_above_that_mixture_meV_per_atom": -1}, "notes_on_the_results": {"notes": ["Through its 6 I, Tl1 shares faces with 2 Tl, edges with 2 Tl and 2 Co, and corners with 6 Tl (Tl–I–Tl 103 to 177°) and 2 Co. Through its 8 I, Tl2 shares faces with 2 Tl, edges with 4 Tl and 3 Co, and corners with 8 Tl and 2 Co. Through its 4 I, Co shares edges with 5 Tl, and corners with 4 Tl.", "Another structure of this formula, one from our own calculations in space group P2_1, lies 3 meV per atom below the crystal, which counts as a tie, and has nearly the same volume.", "Occupations of the d shells' natural orbitals, out of 1 for each spin, with U = 2.3 eV on Co: Co, majority 1.00 × 5 and minority 0.99 × 2, 0.15, 0.13 × 2.", "The electrons with a U may settle in several states, and this is the lowest that a search found in this cell.", "Its band edges weren't searched for again with spin–orbit coupling, so its gap with that may be too wide."]}, "run_times": {"relaxation_and_ground_state": ["Our DFT code, r²SCAN+U+rVV10 single point, 17 runs (spin-polarised): from 9 s (14 atoms, 3×3×3 k-mesh, light settings) to 25 s (14 atoms, 3×3×3 k-mesh) on 16 vCPUs (Intel Xeon), summing to 4.7 min.", "Our DFT code, r²SCAN+U+rVV10 single point (14 atoms, 3×3×3 k-mesh, light settings): 28 s on 4 vCPUs (Intel Xeon).", "Our DFT code, r²SCAN+U+rVV10 search for the lowest filling of the orbitals (14 atoms, 6 k-points, spin-polarised, light settings): 6.3 min on 4 vCPUs (Intel Xeon).", "Our DFT code, r²SCAN+U+rVV10 search for the lowest filling of the orbitals (28 atoms, 3 k-points, spin-polarised, light settings): 24 s on 16 vCPUs (Intel Xeon).", "Our DFT code, r²SCAN+U+rVV10 relaxation, 5 runs (spin-polarised): from 33 s (14 atoms, 72 k-points, 2 steps) to 57 s (14 atoms, 3×3×3 k-mesh, 8 steps) on 16 vCPUs (Intel Xeon), summing to 3.9 min.", "Our DFT code, r²SCAN+U+rVV10 single point with band energies, 5 runs (28 atoms, spin-polarised): from 42 s (36 k-points, bands at 15 k-points) to 4.4 min (36 k-points, bands at 75 k-points) on 16 vCPUs, summing to 12 min.", "Our DFT code, r²SCAN+U+rVV10+SOC single point with band energies (28 atoms, 9 k-points, bands at 15 k-points): 3.0 min on 16 vCPUs (Intel Xeon).", "Together these used 7.0 vCPU-hours."]}}